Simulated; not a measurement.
{"formula": "C10H6N2O4", "space_group": "C2/c", "property": "electric field gradients and quadrupole couplings", "method": {"name": "r²SCAN+rVV10", "program": "dft", "known_error": "In our tests on 74 crystals, 83 quadrupole couplings of various elements lay typically 10% from the measured ones, and within 25% four times in five, though small ones can be far off."}, "notes": ["The gradients are for atoms at rest. Vzz is the tensor's principal value of largest size. A coupling is the size of eQVzz/h, for the isotope's tabulated quadrupole moment Q (Stone, IAEA, INDC(NDS)-0833, 2021). A site's number counts its element's sites in the structure's order.", "Our tests had no ²H, and no ¹⁴N in a molecule. Where water or a CH₃, NH₃ or NH₄ group turns, a measured coupling is an average, and can be far smaller.", "The remaining notes are on the crystal's structure and ground state.", "In a crystal of molecules, the gap in r²SCAN+rVV10 was typically 35 to 45% narrower than by G₀W₀ in our tests."], "caution": "Some of these results are doubtful; see the notes after them.", "values": {"sites": {"C1": {"Vzz_1e21_V_per_m2": -3.18, "asymmetry": 0.02}, "C2": {"Vzz_1e21_V_per_m2": -2.92, "asymmetry": 0.78}, "C3": {"Vzz_1e21_V_per_m2": 3.26, "asymmetry": 0.61}, "C4": {"Vzz_1e21_V_per_m2": 2.64, "asymmetry": 0.24}, "C5": {"Vzz_1e21_V_per_m2": 3.35, "asymmetry": 0.25}, "C6": {"Vzz_1e21_V_per_m2": 3.43, "asymmetry": 0.82}, "H1": {"Vzz_1e21_V_per_m2": 2.89, "asymmetry": 0.03, "isotope": "2H", "quadrupole_coupling_size_MHz": 0.2, "highest_NQR_line_MHz": 0.151}, "H2": {"Vzz_1e21_V_per_m2": 2.8, "asymmetry": 0.05, "isotope": "2H", "quadrupole_coupling_size_MHz": 0.193, "highest_NQR_line_MHz": 0.147}, "H3": {"Vzz_1e21_V_per_m2": 2.92, "asymmetry": 0.08, "isotope": "2H", "quadrupole_coupling_size_MHz": 0.202, "highest_NQR_line_MHz": 0.155}, "O1": {"Vzz_1e21_V_per_m2": -22.0, "asymmetry": 0.69, "isotope": "17O", "quadrupole_coupling_size_MHz": 13.6, "highest_NQR_line_MHz": 3.79}, "O2": {"Vzz_1e21_V_per_m2": -16.2, "asymmetry": 0.14, "isotope": "17O", "quadrupole_coupling_size_MHz": 10.1, "highest_NQR_line_MHz": 3.01}, "N1": {"Vzz_1e21_V_per_m2": -7.53, "asymmetry": 0.21, "Vzz_axis": "at 88° to its shortest bond (to C)", "isotope": "14N", "quadrupole_coupling_size_MHz": 3.72, "highest_NQR_line_MHz": 2.99}, "N2": {"Vzz_1e21_V_per_m2": -2.55, "asymmetry": 0.15, "Vzz_axis": "along b", "isotope": "14N", "quadrupole_coupling_size_MHz": 1.26, "highest_NQR_line_MHz": 0.994}}}, "structure": {"cell": {"a": 10.319, "b": 11.502, "c": 7.736, "beta": 108.82}, "sites": [["C", "4e", 0, 0.0908, 0.25], ["C", "4e", 0, 0.8527, 0.25], ["C", "8f", 0.0668, 0.4057, 0.2616], ["C", "8f", 0.1071, 0.0309, 0.3758], ["C", "8f", 0.1068, 0.0893, 0.8773], ["C", "8f", 0.1159, 0.2835, 0.2738], ["H", "8f", 0.1332, 0.4797, 0.271], ["H", "8f", 0.1879, 0.1379, 0.9743], ["H", "8f", 0.1876, 0.0793, 0.4734], ["O", "8f", 0.068, 0.3239, 0.8896], ["O", "8f", 0.2309, 0.2484, 0.2994], ["N", "4e", 0, 0.2129, 0.25], ["N", "4e", 0, 0.7267, 0.25]], "relaxed_in": "r²SCAN+rVV10", "starting_structure": "a measured one from the Crystallography Open Database"}, "ground_state": {"method": "r²SCAN+rVV10", "program": "dft", "energy_above_hull_meV_per_atom": 398, "magnetic_order": "none"}, "notes_on_the_results": {"notes": ["By Löwdin's projections, N1's p orbital along the axis of Vzz holds 1.56 electrons, and the two across it 1.20 each on average; N2's p orbital along the axis of Vzz holds 1.13 electrons, and the two across it 1.05 each on average. These counts move charge from anions to cations, so they compare only between sites with like neighbours, and to about 0.03 electron. In our tests such counts followed large changes of a gradient, but not always those of about 10%.", "Where the asymmetry is near 1, Vzz's sign and axis say little.", "The remaining notes are on the crystal's structure and ground state.", "Its volume ends 7% smaller than in the measured structure from which it began. The calculation leaves out thermal and zero-point expansion."]}, "run_times": {"this_property": ["r²SCAN+rVV10 single point with electric field gradients (44 atoms, 96 k-points): 24 s on 16 vCPUs (Intel Xeon).", "r²SCAN+rVV10 single point (44 atoms, 96 k-points): 21 s on 16 vCPUs (Intel Xeon).", "Together these used 12 vCPU-minutes."]}}